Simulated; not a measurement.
{"formula": "Rb3VBr6", "space_group": "P2_1/c", "property": "band gap", "method": {"name": "HSE06, without phonons or spin–orbit coupling", "program": "dft", "known_error": "In our tests on 44 magnetic insulators of 3d metals, HSE06 missed the measured gap, mostly an edge of absorption, by 0.7 eV on average, and was usually too wide."}, "notes": ["Excitations within a partly filled d shell can absorb light far below this gap.", "The remaining notes are on the crystal's structure and ground state.", "r²SCAN+U+rVV10 can choose the wrong magnetic order, or give one to a crystal that really has none."], "caution": "The crystal's structure or ground state is in some doubt; see the notes after the results.", "values": {"band_gap_eV": 2.89, "gap_type": "direct", "valence_top_at": "Γ", "conduction_bottom_at": "Γ", "least_direct_gap_eV": 2.89, "sizes_of_the_largest_moments_within_atomic_spheres_μB": {"V": 1.84}}, "structure": {"cell": {"a": 7.618, "b": 8.258, "c": 13.577, "beta": 124.88}, "sites": [["Rb", "2a", 0, 0, 0], ["Rb", "4e", 0.2858, 0.081, 0.7538], ["V", "2d", 0.5, 0, 0.5], ["Br", "4e", 0.18, 0.0298, 0.2824], ["Br", "4e", 0.2656, 0.6597, 0.0458], ["Br", "4e", 0.3981, 0.233, 0.0529]], "relaxed_in": "r²SCAN+U+rVV10 (U = 1 eV on V)", "starting_structure": "a calculated one from the Alexandria database"}, "ground_state": {"method": "r²SCAN+U+rVV10", "program": "dft", "energy_above_hull_meV_per_atom": 29, "band_gap_eV": 1.55, "magnetic_order": "ferromagnetic", "kind_of_order_is_decided_in_this_method": false}, "notes_on_the_results": {"notes": ["Both edges belong to the majority spin.", "The remaining notes are on the crystal's structure and ground state.", "Another structure of this formula, one built by analogy with a form of Rb₃CrBr₆, in space group R-3c, lies 16 meV per atom below the crystal.", "The magnetic order is undecided, since the lowest states are too close to rank with confidence. The spins lie 7.6 Å or more apart and hardly couple, so they would be paramagnetic at all but the lowest temperatures."]}, "run_times": {"this_property": ["HSE06 single point with band energies (20 atoms, 12 k-points, bands at 7 k-points, spin-polarised): 61 s on 32 vCPUs (Intel Xeon)."]}}